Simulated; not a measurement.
{"series": "Ions by the loss of X from IrH2X, in the gas", "what_changes": "the ligand X", "about": "These values are gathered from the members' own records, and the series may have further members that aren't given here. A pair of members is compared in the methods that have both. The methods disagree on it if two put it in opposite orders, each by more than any stated margin, and it's otherwise too close to tell if one is within that margin. Signs are counted likewise. A percentage is null where the mean size is within the margin. Agreement between methods doesn't show that they're right.", "quantities": [{"quantity": "the threshold at 0 K of dissociative attachment, with the electron on what is lost, in eV", "methods_and_checks": ["A threshold is the least energy that an electron has to bring for the parts at rest, with no barrier or resonance calculated, and a negative one means that the step gives out energy. Single points in PySCF, in a triple-zeta basis with diffuse functions (quadruple zeta for CCSD(T)), on ωB97X-D3(BJ) structures, with a shared spin–orbit shift and, unless the value is vertical, zero-point energy. A member may never have been made. Each ion has the lowest form that any start reached. Other isomers weren't searched for, and may lie lower. Thresholds of attachment aren't checked against measurements."], "members": [{"member": "e⁻ + IrH3 → IrH2 + H⁻ (X = H)", "ωB97M-V": 2.34, "PBE0-D3(BJ)": 2.49, "r²SCAN-D4": 2.52, "B2GP-PLYP-D3(BJ)": 2.62, "CCSD(T)": 2.5}, {"member": "e⁻ + IrH2F → IrH2 + F⁻ (X = F)", "ωB97M-V": 0.73, "PBE0-D3(BJ)": 0.72, "r²SCAN-D4": 0.88, "B2GP-PLYP-D3(BJ)": 0.62, "CCSD(T)": 0.66}, {"member": "e⁻ + IrH2Cl → IrH2 + Cl⁻ (X = Cl)", "ωB97M-V": -0.17, "PBE0-D3(BJ)": -0.1, "r²SCAN-D4": -0.03, "B2GP-PLYP-D3(BJ)": -0.1, "CCSD(T)": -0.14}], "agreement": {"margin": 0.05, "all methods": {"on_each_member's_sign": {"agree": 2, "disagree": 0, "too_close_to_tell": 1}, "on_each_pair's_order": {"agree": 3, "disagree": 0}}, "PBE0-D3(BJ) against ωB97M-V": {"on_each_member's_sign": {"agree": 3, "disagree": 0}, "on_each_pair's_order": {"agree": 3, "disagree": 0}, "mean_difference": 0.07, "mean_absolute_difference_as_percent_of_the_mean_size": 7.1, "mean_absolute_difference_in_changes_between_members_as_percent_of_their_mean_size": 6.4}, "r²SCAN-D4 against ωB97M-V": {"on_each_member's_sign": {"agree": 2, "disagree": 0, "too_close_to_tell": 1}, "on_each_pair's_order": {"agree": 3, "disagree": 0}, "mean_difference": 0.157, "mean_absolute_difference_as_percent_of_the_mean_size": 14.5, "mean_absolute_difference_in_changes_between_members_as_percent_of_their_mean_size": 1.6}, "B2GP-PLYP-D3(BJ) against ωB97M-V": {"on_each_member's_sign": {"agree": 3, "disagree": 0}, "on_each_pair's_order": {"agree": 3, "disagree": 0}, "mean_difference": 0.08, "mean_absolute_difference_as_percent_of_the_mean_size": 14.2, "mean_absolute_difference_in_changes_between_members_as_percent_of_their_mean_size": 15.5}, "CCSD(T) against ωB97M-V": {"on_each_member's_sign": {"agree": 3, "disagree": 0}, "on_each_pair's_order": {"agree": 3, "disagree": 0}, "mean_difference": 0.04, "mean_absolute_difference_as_percent_of_the_mean_size": 8.0, "mean_absolute_difference_in_changes_between_members_as_percent_of_their_mean_size": 9.2}}}, {"quantity": "the threshold at 0 K of dissociative ionisation, in eV", "methods_and_checks": ["A threshold is the least energy that an electron has to bring for the parts at rest, with no barrier or resonance calculated, and a negative one means that the step gives out energy. Single points in PySCF, in a triple-zeta basis with diffuse functions (quadruple zeta for CCSD(T)), on ωB97X-D3(BJ) structures, with a shared spin–orbit shift and, unless the value is vertical, zero-point energy. A member may never have been made. Each ion has the lowest form that any start reached. Other isomers weren't searched for, and may lie lower. The check that follows covers only the members that are marked as within it. On 16 measured thresholds of dissociative ionisation (of halomethanes, three hydrides and three carbonyls), ωB97M-V is off by a mean of 0.25 eV (2.1%), which passes the limit of 3% that was set beforehand, as do its trends."], "members": [{"member": "e⁻ + IrH3 → IrH2⁺ + H + 2 e⁻ (X = H)", "ωB97M-V": 11.84, "PBE0-D3(BJ)": 11.84, "r²SCAN-D4": 12.0, "B2GP-PLYP-D3(BJ)": 11.93, "CCSD(T)": 12.0}, {"member": "e⁻ + IrH2F → IrH2⁺ + F + 2 e⁻ (X = F)", "ωB97M-V": 12.8, "PBE0-D3(BJ)": 12.7, "r²SCAN-D4": 12.98, "B2GP-PLYP-D3(BJ)": 12.78, "CCSD(T)": 12.79}, {"member": "e⁻ + IrH2Cl → IrH2⁺ + Cl + 2 e⁻ (X = Cl)", "ωB97M-V": 12.15, "PBE0-D3(BJ)": 12.19, "r²SCAN-D4": 12.35, "B2GP-PLYP-D3(BJ)": 12.21, "CCSD(T)": 12.16}], "agreement": {"margin": 0.05, "all methods": {"on_each_member's_sign": {"agree": 3, "disagree": 0}, "on_each_pair's_order": {"agree": 3, "disagree": 0}}, "PBE0-D3(BJ) against ωB97M-V": {"on_each_member's_sign": {"agree": 3, "disagree": 0}, "on_each_pair's_order": {"agree": 3, "disagree": 0}, "mean_difference": -0.02, "mean_absolute_difference_as_percent_of_the_mean_size": 0.4, "mean_absolute_difference_in_changes_between_members_as_percent_of_their_mean_size": 14.6}, "r²SCAN-D4 against ωB97M-V": {"on_each_member's_sign": {"agree": 3, "disagree": 0}, "on_each_pair's_order": {"agree": 3, "disagree": 0}, "mean_difference": 0.18, "mean_absolute_difference_as_percent_of_the_mean_size": 1.5, "mean_absolute_difference_in_changes_between_members_as_percent_of_their_mean_size": 4.2}, "B2GP-PLYP-D3(BJ) against ωB97M-V": {"on_each_member's_sign": {"agree": 3, "disagree": 0}, "on_each_pair's_order": {"agree": 3, "disagree": 0}, "mean_difference": 0.0433, "mean_absolute_difference_as_percent_of_the_mean_size": 0.5, "mean_absolute_difference_in_changes_between_members_as_percent_of_their_mean_size": 11.5}, "CCSD(T) against ωB97M-V": {"on_each_member's_sign": {"agree": 3, "disagree": 0}, "on_each_pair's_order": {"agree": 3, "disagree": 0}, "mean_difference": 0.0533, "mean_absolute_difference_as_percent_of_the_mean_size": 0.5, "mean_absolute_difference_in_changes_between_members_as_percent_of_their_mean_size": 17.7}}}, {"quantity": "the threshold at 0 K of dissociative attachment, with the electron on what remains, in eV", "methods_and_checks": ["A threshold is the least energy that an electron has to bring for the parts at rest, with no barrier or resonance calculated, and a negative one means that the step gives out energy. Single points in PySCF, in a triple-zeta basis with diffuse functions (quadruple zeta for CCSD(T)), on ωB97X-D3(BJ) structures, with a shared spin–orbit shift and, unless the value is vertical, zero-point energy. A member may never have been made. Each ion has the lowest form that any start reached. Other isomers weren't searched for, and may lie lower. Thresholds of attachment aren't checked against measurements."], "members": [{"member": "e⁻ + IrH3 → IrH2⁻ + H (X = H)", "note": "The methods disagree on the spin of IrH2⁻: the triplet is lower in ωB97M-V, by up to 0.03 eV. The relaxed IrH2⁻ is taken as the singlet in every method.", "ωB97M-V": 2.37, "PBE0-D3(BJ)": 2.25, "r²SCAN-D4": 2.29, "B2GP-PLYP-D3(BJ)": 2.11, "CCSD(T)": 2.15}, {"member": "e⁻ + IrH2F → IrH2⁻ + F (X = F)", "note": "The methods disagree on the spin of IrH2⁻: the triplet is lower in ωB97M-V, by up to 0.03 eV. The relaxed IrH2⁻ is taken as the singlet in every method. ωB97M-V is 0.39 eV from CCSD(T) for this value, so the main value is unsure.", "ωB97M-V": 3.33, "PBE0-D3(BJ)": 3.12, "r²SCAN-D4": 3.26, "B2GP-PLYP-D3(BJ)": 2.96, "CCSD(T)": 2.93}, {"member": "e⁻ + IrH2Cl → IrH2⁻ + Cl (X = Cl)", "note": "The methods disagree on the spin of IrH2⁻: the triplet is lower in ωB97M-V, by up to 0.03 eV. The relaxed IrH2⁻ is taken as the singlet in every method. ωB97M-V is 0.37 eV from CCSD(T) for this value, so the main value is unsure.", "ωB97M-V": 2.68, "PBE0-D3(BJ)": 2.6, "r²SCAN-D4": 2.63, "B2GP-PLYP-D3(BJ)": 2.39, "CCSD(T)": 2.3}], "agreement": {"margin": 0.05, "all methods": {"on_each_member's_sign": {"agree": 3, "disagree": 0}, "on_each_pair's_order": {"agree": 3, "disagree": 0}}, "PBE0-D3(BJ) against ωB97M-V": {"on_each_member's_sign": {"agree": 3, "disagree": 0}, "on_each_pair's_order": {"agree": 3, "disagree": 0}, "mean_difference": -0.137, "mean_absolute_difference_as_percent_of_the_mean_size": 4.9, "mean_absolute_difference_in_changes_between_members_as_percent_of_their_mean_size": 13.5}, "r²SCAN-D4 against ωB97M-V": {"on_each_member's_sign": {"agree": 3, "disagree": 0}, "on_each_pair's_order": {"agree": 3, "disagree": 0}, "mean_difference": -0.0667, "mean_absolute_difference_as_percent_of_the_mean_size": 2.4, "mean_absolute_difference_in_changes_between_members_as_percent_of_their_mean_size": 3.1}, "B2GP-PLYP-D3(BJ) against ωB97M-V": {"on_each_member's_sign": {"agree": 3, "disagree": 0}, "on_each_pair's_order": {"agree": 3, "disagree": 0}, "mean_difference": -0.307, "mean_absolute_difference_as_percent_of_the_mean_size": 11.0, "mean_absolute_difference_in_changes_between_members_as_percent_of_their_mean_size": 11.5}, "CCSD(T) against ωB97M-V": {"on_each_member's_sign": {"agree": 3, "disagree": 0}, "on_each_pair's_order": {"agree": 3, "disagree": 0}, "mean_difference": -0.333, "mean_absolute_difference_as_percent_of_the_mean_size": 11.9, "mean_absolute_difference_in_changes_between_members_as_percent_of_their_mean_size": 18.7}}}]}